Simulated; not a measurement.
{"material": "amorphous Si₄₂Se₅₈", "nominal_atomic_percent": {"Se": 58.0, "Si": 42.0}, "how_its_cells_were_made": "A learned potential (a NEP) cooled 6 melts of about 100 atoms (starting temperature 1200 K) at 0.7 K/ps, under 0.3 GPa, and another, PET-MAD, annealed them. VASP, in r²SCAN+rVV10 without spin, then relaxed each glass's atoms and volume at 0 K. The melts were cooled under a load, which was chosen to bring six trial glasses near their measured densities. So fast a quench leaves more disorder than a real glass has, and the composition may really crystallise or unmix.", "cell": "Number 3 of 6. One cell's values scatter about the glass's.", "atoms_in_the_cell": {"Se": 58, "Si": 42}, "structure": {"method": "A learned potential's quench, last relaxed in r²SCAN+rVV10 by our DFT code.", "cubic_cell_side_angstrom": 14.418, "positions_angstrom": {"Se": [[4.84, 14.17, 14.32], [9.92, 8.37, 8.8], [3.06, 1.89, 7.28], [10.35, 10.29, 2.98], [5.83, 7.99, 6.68], [5.47, 4.12, 13.2], [6.82, 5.48, 4.05], [11.69, 5.46, 7.22], [6.73, 13.21, 3.11], [9.2, 3.65, 14.19], [1.11, 13.55, 5.25], [11.92, 11.28, 6.23], [5.74, 9.42, 0.27], [8.22, 5.95, 11.12], [8.41, 1.45, 9.85], [2.95, 11.9, 2.3], [13.81, 13.68, 9.05], [8.76, 14.02, 0.03], [4.52, 11.44, 5.81], [12.81, 7.94, 4.71], [7.14, 12.6, 10.2], [14.27, 13.61, 0.23], [2.45, 8.26, 7.54], [2.71, 10.28, 13.41], [4.86, 7.67, 11.45], [10.64, 4.77, 3.08], [9.35, 7.32, 5.07], [9.52, 13.52, 7.27], [8.86, 7.3, 1.14], [0.89, 5.12, 12.69], [3.33, 8.52, 3.7], [0.94, 5.53, 5.32], [8.3, 2.06, 3.14], [3.35, 4.35, 3.48], [11.44, 7.57, 12.29], [1.92, 2.42, 0.73], [0.66, 1.39, 11.7], [13.92, 10.99, 3.06], [11.52, 14.09, 12.35], [10.55, 13.86, 3.24], [0.02, 3.04, 8.04], [1.03, 8.05, 10.81], [8.26, 9.39, 11.89], [6.07, 0.08, 7.03], [3.8, 0.84, 3.66], [8.22, 10.61, 6.27], [3.22, 6.74, 0.32], [10.94, 11.39, 9.99], [2.97, 4.9, 9.48], [11.98, 3.98, 10.73], [10.99, 2.14, 7.48], [6.77, 9.45, 3.34], [5.98, 3.77, 7.88], [12.79, 2.7, 13.97], [2.11, 11.42, 9.84], [13.76, 10.91, 12.42], [13.38, 1.57, 3.05], [4.86, 1.27, 10.54]], "Si": [[12.33, 3.7, 8.52], [7.02, 7.51, 12.26], [13.83, 5.39, 10.87], [6.87, 0.55, 13.54], [11.87, 13.45, 10.21], [10.11, 2.92, 1.8], [4.08, 8.47, 13.45], [10.52, 0.42, 8.85], [2.96, 10.69, 4.29], [3.2, 5.37, 5.53], [0.8, 11.29, 4.94], [12.21, 10.11, 4.3], [0.74, 5.04, 8.93], [6.8, 7.37, 0.16], [13.42, 0.67, 13.11], [11.96, 7.41, 8.5], [0.56, 2.98, 13.37], [14.04, 10.54, 6.86], [3.73, 4.1, 7.48], [6.37, 2.45, 1.93], [14.39, 11.43, 9.01], [3.76, 7.62, 5.8], [11.61, 0.95, 1.58], [8.81, 6.16, 3.15], [7.07, 2.8, 14.17], [13.41, 8.29, 6.89], [8.79, 9.41, 4.38], [6.8, 0.23, 11.16], [0.71, 6.74, 7.25], [2.06, 13.85, 3.17], [7.71, 14.03, 8.48], [6.19, 9.89, 5.5], [9.6, 7.78, 10.98], [13.05, 7.64, 10.61], [0.62, 0.73, 1.73], [5.22, 5.67, 0.52], [8.58, 14.24, 2.33], [5.08, 1.71, 8.27], [1.32, 10.15, 11.6], [5.35, 0.34, 2.09], [5.42, 4.5, 2.55], [12.89, 10.19, 10.39]]}}, "density": {"method": "The volume that VASP's r²SCAN+rVV10 gave after the learned potential's quench.", "known_error": "It was about 4% under the measured density in 32 chalcogenide glasses and films.", "g_per_cm3": 3.19}, "thermal_conductivity": {"method": "Calculated by the harmonic theory of Allen and Feldman, in r²SCAN+rVV10 without spin, by our plane-wave PAW DFT code. That relaxed the cell's atoms again at its volume, to 0.003 eV/Å, and found its force constants by perturbation theory, at 300 eV and Γ. They were interpolated to 4×4×4 wavevectors, with the long-ranged forces of the Born charges. A mode's diffusivity sums its couplings to the others by the heat flux, and we gave that sum's delta function a Gaussian's standard deviation of 0.56 meV, which is four spacings of the lower half of the modes. The modes have Bose–Einstein statistics, and the structure is frozen at every temperature. Anharmonicity, the long free paths of sound waves, any electrons' heat and a film's interfaces are left out.", "known_error": "It usually reads low, and it failed its check on changes. For about 35 chalcogenide glasses and films at room temperature, it gave a median of about 0.75 of the measured value, and 0.6 to 1.15 for eight in ten. Most bulk selenides read about 0.7, as did Ge₂Sb₂Te₅, the best-measured film, while one laboratory's films and two Te-rich glasses mostly read high. It followed the changes among bulk Ge–Ga–Se glasses, but among like tellurides it did worse than assuming none. Other temperatures are unchecked, and many such glasses soften or crystallise below 600 K.", "at_300_k_w_per_m_k": 0.169, "along_x_y_and_z_at_300_k_w_per_m_k": [0.211, 0.166, 0.13], "by_temperature_w_per_m_k": {"100 K": 0.134, "150 K": 0.15, "200 K": 0.159, "250 K": 0.165, "300 K": 0.169, "400 K": 0.173, "500 K": 0.175, "600 K": 0.176}}, "dielectric_response": {"method": "Perturbation theory in r²SCAN+rVV10 by our DFT code, on one shifted k-point, with the ions' part from the harmonic modes at Γ. One soft mode can dominate that part in a cell.", "known_error": "These weren't checked against measurements, and defect levels in a quenched cell's gap can inflate them. In 99 chalcogenide cells the electronic constant was a median 6% above that of a method in VASP, and the static one 9%.", "electronic_dielectric_constant": 5.34, "static_dielectric_constant": 6.82, "mean_born_charges_e": {"Se": -1.22, "Si": 1.68}}, "run_times": ["r²SCAN+rVV10 relaxation, perturbation theory with a field and Allen–Feldman sums in our DFT code (100 atoms): 750 s on 16 vCPUs (AMD EPYC)."]}